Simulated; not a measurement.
{"formula": "Ni5O6", "space_group": "C2/m", "property": "surface energy and band edges", "of": {"face": "(1 0 -1)", "termination": "Ni5O6, with Ni5O6 at 2.09 Å beneath it as cut"}, "method": {"name": "r²SCAN on a slab, with HSE06 for the band edges that are marked so", "program": "dft", "known_error": "Magnets with a gap are untested, and on ten faces of other crystals ionisation energies were on average 0.8 eV too low in r²SCAN and 0.4 eV off in HSE06, and up to 1.7 and 1.1 too low."}, "notes": ["The slab was started in the crystal's magnetic order, and no other was tried at the face.", "The moments are sizes, for each element's outermost atoms, however deep those lie. Each is within a sphere whose radius is about 0.4 of its atom's shortest bond, so a change in that bond at the face changes the value by that alone.", "The cut breaks 20.1 Ni–O (1.98 to 2.17 Å) bonds per nm², for the two new faces together.", "The slab's atoms weren't shaken in DFT, so any distortion that orders the orbitals at the face may have been missed. In our tests with a U on six faces whose ions have a choice of orbitals, shaking lowered two surface energies, by 12 and 23%.", "The slab is bare and stoichiometric. A learned potential (PET-OMat) chose its cut and starting positions, from which r²SCAN relaxed it, with its middle held. A reconstruction may have been missed.", "The remaining notes are on the crystal's structure and ground state.", "r²SCAN can choose the wrong magnetic order, or give one to a crystal that really has none."], "caution": "Some of these results are doubtful; see the notes after them.", "values": {"surface_energy_J_per_m2": 0.93, "ionisation_energy_eV": 5.17, "electron_affinity_eV": 5.04, "ionisation_energy_hse06_eV": 6.04, "electron_affinity_hse06_eV": 4.4, "gap_at_face_eV": 0.13, "tensile_surface_stress_averaged_over_directions_N_per_m": 2.9, "outer_atoms_move_out_from_slab_middle_A": {"O": {"least": -0.06, "greatest": 0.07}, "Ni": {"least": -0.07, "greatest": 0.05}}, "moment_within_spheres_of_topmost_atoms_μB": {"Ni": {"least": 0.78, "greatest": 1.55}}, "their_moment_within_spheres_in_the_crystal_μB": {"Ni": {"least": 0.84, "greatest": 1.56}}}, "structure": {"cell": {"a": 5.099, "b": 8.631, "c": 5.066, "beta": 110.8}, "sites": [["Ni", "2a", 0, 0, 0], ["Ni", "4g", 0, 0.3393, 0], ["Ni", "4h", 0, 0.1695, 0.5], ["O", "4i", 0.2557, 0, 0.7836], ["O", "8j", 0.22, 0.1846, 0.2348]], "relaxed_in": "r²SCAN", "starting_structure": "a calculated one from the Materials Project", "slab": {"atoms": 88, "thickness_A": 16.7, "surface_cell": {"a": 5.77, "b": 8.63, "gamma": 90.0}}}, "ground_state": {"method": "r²SCAN", "program": "dft", "energy_above_hull_meV_per_atom": 44, "magnetic_order": "ferrimagnetic"}, "notes_on_the_results": {"notes": ["In r²SCAN+U (U = 2.4 eV on Ni) the crystal has a gap of 0.32 eV. Here it's relaxed and cut without the U, which our slabs keep only for closed shells, or for magnets with a clear gap. The slab's d or f electrons may still have settled in other orbitals than the crystal's, which isn't checked directly.", "The remaining notes are on the crystal's structure and ground state.", "Without a U, the gap in r²SCAN of a compound with moments on an open d shell can be several times too narrow."]}, "run_times": {"this_property": ["The learned potential PET-OMat, first guess at the structure, which DFT may not use (11 atoms): 8 s on 4 vCPUs (Intel Xeon).", "The learned potential PET-OMat, screening and relaxations of candidate slabs, 3 runs (at most 96 atoms): from 31 s (1 face) to 2.2 min (17 faces) on 16 vCPUs, summing to 3.8 min.", "r²SCAN relaxation in a fixed cell, 3 runs (spin-polarised, cell with vacuum): from 37 s (55 atoms, 12 k-points, 5 steps) to 2.5 min (66 atoms, 30 k-points, 5 steps) on 16 vCPUs (AMD EPYC), summing to 4.8 min.", "r²SCAN single point, 2 runs (spin-polarised): 45 s (11 atoms, 340 k-points) and 2.5 min (55 atoms, 20 k-points, cell with vacuum) on 4 vCPUs (Intel Xeon).", "r²SCAN single point, 3 runs (spin-polarised): from 9 s (11 atoms, 324 k-points) to 2.8 min (66 atoms, 63 k-points, cell with vacuum) on 16 vCPUs, summing to 4.1 min.", "r²SCAN relaxation in a fixed cell, 5 runs (spin-polarised, cell with vacuum): from 70 s (33 atoms, 25 k-points, 9 steps) to 4.7 min (99 atoms, 30 k-points, 5 steps) on 16 vCPUs (AMD EPYC), summing to 12 min.", "r²SCAN single point, 8 runs (spin-polarised): from 25 s (55 atoms, 6 k-points, cell with vacuum) to 7.2 min (99 atoms, 63 k-points, cell with vacuum) on 16 vCPUs (AMD EPYC), summing to 16 min.", "r²SCAN single point with band energies, 3 runs (spin-polarised, cell with vacuum): from 3.5 min (88 atoms, 20 k-points, bands at 22 k-points) to 8.9 min (99 atoms, 63 k-points, bands at 20 k-points) on 16 vCPUs (AMD EPYC), summing to 17 min.", "r²SCAN single point with band energies, 2 runs (11 atoms, bands at 1 k-point, spin-polarised): 9 s (4×4×4 k-mesh) and 19 s (192 k-points) on 4 vCPUs (AMD EPYC).", "HSE06 single point with band energies (11 atoms, 4×4×4 k-mesh, bands at 2 k-points, spin-polarised): 19 s on 16 vCPUs (AMD EPYC).", "HSE06 single point, 3 runs (spin-polarised, cell with vacuum): from 4.1 min (33 atoms, 16 k-points) to 14 min (66 atoms, 12 k-points) on 16 vCPUs (AMD EPYC), summing to 23 min.", "Together these used 22 vCPU-hours.", "These runs were for 3 cuts of its faces together."]}}